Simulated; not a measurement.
{"formula": "BaMgPd2Ga2", "space_group": "P-3m1", "property": "Bader charges", "method": {"name": "r²SCAN, with Bader's analysis of the density", "program": "our DFT code", "known_error": "In our tests on over 100 crystals, our DFT code's and VASP's mean charges of an element differed by 0.01 e in the median, and by about 0.3 e at most, in perchlorates, where our DFT code's match a calculation with all the electrons."}, "notes": ["A Bader charge is not an oxidation state: in a salt it's usually smaller, and in an alloy it also counts how the atoms share the space.", "Our own script averages the atoms' charges, and gives any maximum of the density on a bond between two like atoms of a non-metal or metalloid to those atoms.", "Electrons between the atoms, as in an electride, count as an atom's unless the density has a maximum there."], "values": {"mean_charges_e": {"Ba": 1.25, "Mg": 1.59, "Pd": -1.22, "Ga": -0.2}, "mean_basin_volumes_Å3": {"Ba": 29.6, "Mg": 5.9, "Pd": 25.9, "Ga": 22.0}}, "structure": {"cell": {"a": 4.419, "c": 7.766}, "sites": [["Ba", "1a", 0, 0, 0], ["Mg", "1b", 0, 0, 0.5], ["Pd", "2d", "1/3", "2/3", 0.3656], ["Ga", "2d", "1/3", "2/3", 0.6959]], "relaxed_in": "r²SCAN", "starting_structure": "a calculated one from the Alexandria database"}, "ground_state": {"method": "r²SCAN", "program": "our DFT code", "energy_above_hull_meV_per_atom": 0, "magnetic_order": "none"}, "run_times": {"this_property": ["Our DFT code, r²SCAN single point with Bader charges (6 atoms, 847 k-points): 19 s on 4 vCPUs (AMD EPYC)."]}}